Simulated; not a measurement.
{"formula": "Ca2Cu2Zn15", "space_group": "R-3m", "property": "relaxed structure and formation energy", "method": {"name": "r²SCAN", "program": "dft", "known_error": "On alloys and other crystals with few anions or none in our tests, it missed measured formation enthalpies by 0.05 eV per atom and volumes by 1.5% on average. Its competing phases and elements may have used any of our builds. Put on one zero, their energies agreed within 0.13 meV per atom in nine of ten, but about one magnetic run in fifty ended in another state."}, "notes": ["A learned potential took the relaxation's first steps, and DFT finished it. No distortion of lower symmetry was looked for, except any that an order of spins or orbitals brings, so the crystal may be unstable against one.", "The hull is built from a list of measured and predicted phases of these elements, in the same method. Most of those were relaxed by a learned potential and then loosely by DFT, which in a few left the potential's cell as it was.", "In our tests the cohesive energies of 22 transition metals missed by 0.4 eV per atom on average, and a compound carries its elements' errors in proportion.", "The states at the Fermi level are averaged over about 0.1 eV.", "A label such as Zn1 counts that element's sites, in the structure's order.", "The formation energy is relative to fcc Ca, fcc Cu and hcp Zn.", "Our list of phases has no other structure of this formula, so none was compared."], "values": {"formation_energy_eV_per_atom": -0.192, "energy_above_hull_meV_per_atom": 35, "cohesive_energy_eV_per_atom": 1.98, "band_gap_eV": 0.0, "states_at_fermi_level_per_eV_per_atom": 0.3, "unenhanced_sommerfeld_coefficient_mJ_per_K2_per_mol_of_atoms": 0.71, "density_g_per_cm3": 6.7, "volume_Å3_per_atom": 15.5, "magnetic_order": "none", "dimensions_of_bonding": 3, "is_polar": false, "nearest_neighbours_Å": {"Zn–Zn": 2.53, "Cu–Cu": 2.57, "Ca–Cu": 3.08}, "neighbours": {"Ca": "1 Cu at 3.08 Å and 18 Zn at 3.18 to 3.40 Å", "Cu": "1 Cu at 2.57 Å, 12 Zn (3 at 2.71, 3 at 2.78 and 6 at 2.88 Å) and 1 Ca at 3.08 Å", "Zn1": "8 Zn (4 at 2.53 and 4 at 2.58 Å), 2 Cu at 2.71 Å and 2 Ca at 3.39 Å [icosahedron]", "Zn2": "8 Zn at 2.53 to 2.73 Å, 2 Cu at 2.88 Å and 2 Ca at 3.18 Å [distorted icosahedron]", "Zn3": "8 Zn at 2.57 to 2.73 Å, 1 Cu at 2.78 Å and 3 Ca (1 at 3.19, 1 at 3.30 and 1 at 3.40 Å) [distorted icosahedron]"}, "lowest_mixture_of_other_formulas": [{"formula": "CaCu2Zn9", "space_group": "I4_1/amd", "share_of_atoms": 0.632, "formation_energy_eV_per_atom": -0.216, "structure_is_from": "Alexandria"}, {"formula": "CaZn5", "space_group": "P6/mmm", "share_of_atoms": 0.275, "formation_energy_eV_per_atom": -0.263, "structure_is_from": "the Materials Project"}, {"formula": "Ca4Zn51", "space_group": "R-3", "share_of_atoms": 0.093, "formation_energy_eV_per_atom": -0.196, "structure_is_from": "the Materials Project"}], "energy_above_that_mixture_meV_per_atom": 35}, "structure": {"cell": {"a": 8.891, "c": 12.903}, "sites": [["Ca", "6c", 0, 0, 0.3384], ["Cu", "6c", 0, 0, 0.0996], ["Zn", "9d", 0.5, 0, 0.5], ["Zn", "18f", 0.2896, 0, 0], ["Zn", "18h", 0.1655, 0.8345, 0.4873]], "relaxed_in": "r²SCAN", "before_relaxation": {"source": "a calculated one from the Alexandria database", "space_group": "R-3m", "cell": {"a": 8.991, "c": 13.241}, "sites": [["Ca", "6c", 0, 0, 0.337], ["Cu", "6c", 0, 0, 0.0979], ["Zn", "9d", 0.5, 0, 0.5], ["Zn", "18f", 0.2894, 0, 0], ["Zn", "18h", 0.1663, 0.8337, 0.4857]]}}, "notes_on_the_results": {"notes": ["The relaxed crystal is itself among the listed phases, one from Alexandria.", "No lower state came from starting with parallel spins.", "Its electrons could fill whole bands, but these overlap the next by at least 1.33 eV."]}, "run_times": {"relaxation_and_ground_state": ["The learned potential PET-MAD, first guess at the structure, which DFT may not use (19 atoms): 25 s on 4 vCPUs (AMD EPYC).", "r²SCAN single point, 2 runs (19 atoms): 14 s (112 k-points, light settings) and 22 s (32 k-points, spin-polarised) on 4 vCPUs (Intel Xeon).", "r²SCAN single point, 3 runs (19 atoms): from 6 s (112 k-points, spin-polarised, light settings) to 10 s (400 k-points) on 16 vCPUs (AMD EPYC), summing to 24 s.", "r²SCAN relaxation (19 atoms, 175 k-points, 5 steps): 13 s on 16 vCPUs (AMD EPYC).", "r²SCAN single point with band energies (19 atoms, 175 k-points, bands at 98 k-points): 15 s on 16 vCPUs (AMD EPYC).", "Together these used 18 vCPU-minutes."]}}